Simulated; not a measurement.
{"formula": "Li4WO5", "space_group": "P-1", "property": "point defect", "of": {"defect": "Li vacancy", "site": ["Li", "1f", 0.5, 0, 0.5]}, "method": {"name": "HSE06 supercell at one k-point, with the atoms held where r²SCAN left them after a search in PBEsol, and corrected for its size", "program": "VASP 6.6.1, with our DFT code for the band gap and the permittivities, and pydefect 0.10.1 for the correction", "known_error": "This sort of defect wasn't checked systematically, but donors' levels deeper than 0.1 eV were 0.3 eV from measured ones on average, and anion vacancies' 0.5 eV; it binds localised holes less deeply than our study in r²SCAN, by up to 2 eV in the widest gaps."}, "notes": ["In such a compound of W, HSE06's gap may be too wide as well as too narrow, and the levels' depths err with it.", "The remaining notes are on the crystal's structure and ground state.", "In a wide-gap oxide of Ti, V, Nb, Ta, Mo or W, the gap in r²SCAN is typically 0 to 15% below the measured edge of absorption, by our tests."], "caution": "Some of these results are doubtful; see the notes after them.", "values": {"host_band_gap_eV": 5.06, "stable_charges": [1, -1], "further_charges_may_be_stable": true, "transition_levels": [{"charges": "+1/-1", "above_valence_band_eV": 1.0, "below_conduction_band_eV": 4.06}]}, "structure": {"cell": {"a": 5.059, "b": 5.094, "c": 7.703, "alpha": 108.5, "beta": 101.8, "gamma": 101.29}, "sites": [["Li", "1a", 0, 0, 0], ["Li", "1f", 0.5, 0, 0.5], ["Li", "2i", 0.0703, 0.1929, 0.6977], ["Li", "2i", 0.1945, 0.3846, 0.3893], ["Li", "2i", 0.2788, 0.5965, 0.0982], ["W", "2i", 0.3917, 0.7795, 0.7821], ["O", "2i", 0.0737, 0.6094, 0.8451], ["O", "2i", 0.1663, 0.8118, 0.5722], ["O", "2i", 0.2779, 0.0107, 0.249], ["O", "2i", 0.3684, 0.1752, 0.9583], ["O", "2i", 0.4494, 0.4313, 0.664]], "relaxed_in": "r²SCAN", "starting_structure": "a calculated one from the Open Quantum Materials Database"}, "ground_state": {"method": "r²SCAN", "program": "our DFT code", "energy_above_hull_meV_per_atom": 0, "magnetic_order": "none"}, "notes_on_the_results": {"notes": ["Charges from +1 to −1 were calculated, in a supercell of 100 atoms whose images lie 10.1 Å apart. There, at one mean-value k-point, away from Γ, VASP relaxed nine defect structures with PBEsol, and then, with r²SCAN, the best at each charge that the defect held. A relaxation stops, often at its first step in the second functional, once it is predicted to gain under 4 meV more in the first or 8 meV in the second, and that gain is counted. One that runs out of steps may have up to 50 meV left. The size correction (after Kumagai and Oba) uses a static permittivity of 15 to 23 by axis. Of three sites it is on the one that is lowest at a charge of −1, by 0.05 and 0.17 eV in PBEsol. Its other charges were started only there, and on another site its levels may differ. Of the five sites that Li has, only three were calculated.", "VASP then ran HSE06 on three of the defect's structures and on the perfect cell, with the atoms held. Those are the states that were stable in r²SCAN or might become so, and the hybrid hasn't tested any other charge. The valence-band top is the perfect cell's highest level, moved by r²SCAN's step from its k-point to the true top, and the gap of 5.1 eV is HSE06's by our DFT code. These values leave out spin–orbit coupling, which narrows the ground state's gap by 0.07 eV.", "As the Fermi level rises through the gap, the defect's charge goes from +1 to −1. (+1/−1) lies 1.00 eV above the valence-band top and 4.06 eV below the conduction-band bottom. It takes more than one electron at once, but there the charge 0 lies 0.00 eV higher, so near that a negative U isn't shown.", "Counting from the valence-band top, the study from r²SCAN's energies, in the same gap, has (+1/0) unsettled at 0.43 eV; (0/−1) at 1.32 eV. That study's energy at a charge of 0 isn't plain r²SCAN's, whose self-interaction tends to spread a carrier. The trapped hole's energy is taken from its orbital, as calculated in the same structure without that carrier.", "At a charge of −1, its 6 nearest O (at first 2.04 to 2.25 Å away) move about 0.05 Å outwards. At a charge of +1, its 6 nearest O (at first 2.04 to 2.25 Å away) move by up to 0.1 Å outwards and 0.5 Å inwards, and two O have formed a bond of 1.52 Å.", "With self-interaction taken out, the study in r²SCAN traps a hole 1.32 eV from the valence-band top, at a charge of 0. Methods can differ by half an eV or more on such a carrier, even on one structure.", "The remaining notes are on the crystal's structure and ground state.", "Learned potentials relaxed some other structures of this formula and put them higher, and DFT didn't calculate them, so one may still be lower."]}, "run_times": {"this_property": ["Our DFT code, r²SCAN single point (20 atoms, 72 k-points): 14 s on 4 vCPUs (AMD EPYC).", "Our DFT code, HSE06 single point with band energies (20 atoms, 40 k-points, bands at 7 k-points): 95 s on 16 vCPUs (AMD EPYC).", "Our DFT code, r²SCAN single point with band energies (20 atoms, 120 k-points, bands at 4 k-points): 5 s on 16 vCPUs (AMD EPYC).", "Our DFT code, r²SCAN DFPT Γ-point phonons, permittivity and Born charges with their ground state (20 atoms, 72 k-points, further k-points of its own for the field's response): 46 s on 16 vCPUs (AMD EPYC).", "pydefect, finite-size charge corrections, 18 runs: 2 to 4 s each on 4 vCPUs, summing to 46 s.", "Its runs, timed or not, include those on the perfect crystal, and the semilocal search for the defect's structures."]}}